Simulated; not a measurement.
{"formula": "Y2NiPdO6", "space_group": "C2/m", "property": "altermagnetism and spin splitting", "method": {"name": "r²SCAN+U (U = 2.4 eV on Ni)", "program": "dft", "known_error": "Its classing of a given order agreed with a second analysis for all 137 antiferromagnets in our tests, so it is as sure as the calculated order and structure."}, "notes": ["In the calculated order, spins are parallel out to 5.36 Å, and opposed in all of the Ni–Ni pairs at 5.44 Å and in half at 5.48 Å. The real crystal's pattern can be another.", "The remaining notes are on the crystal's structure and ground state.", "In our tests on oxides of divalent Mn or Ni, the gap in r²SCAN with a U was mostly too narrow, by up to 1.8 eV.", "r²SCAN+U can choose the wrong magnetic order, or give one to a crystal that really has none."], "structure": {"cell": {"a": 9.554, "b": 5.359, "c": 5.436, "beta": 124.51}, "sites": [["Y", "4i", 0.2508, 0, 0.7756], ["Ni", "2a", 0, 0, 0], ["Pd", "2d", 0, 0.5, 0.5], ["O", "4i", 0.255, 0, 0.3714], ["O", "8j", 0.0709, 0.2503, 0.8202]], "relaxed_in": "r²SCAN+U (U = 2.4 eV on Ni)", "starting_structure": "a calculated one from the Alexandria database"}, "values": {"is_altermagnet": false, "largest_spin_moment_within_a_sphere_μB": 1.61}, "ground_state": {"method": "r²SCAN+U", "program": "dft", "energy_above_hull_meV_per_atom": 74, "magnetic_order": "antiferromagnetic"}, "notes_on_the_results": {"notes": ["It isn't an altermagnet, since a translation takes one spin's atoms to the other's, which makes the two spins' bands the same at every k-point. None of the orders that were searched is one.", "The remaining notes are on the crystal's structure and ground state.", "Another structure of this formula, one from Alexandria in space group P2_1/c, lies 70 meV per atom below the crystal."]}}